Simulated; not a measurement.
{"formula": "MgNi3C", "space_group": "Pm-3m", "property": "sound speeds, the Debye temperature, and rough estimates of the thermal conductivity", "method": {"name": "Christoffel's equation for sound, starting from the crystal as relaxed in r²SCAN", "program": "dft", "in_general": "The elastic constants, from strained cells in the ground state's own method, give the speeds and the Debye temperature. Cahill's model gives the conductivity of a glass, and Slack's formula a rough one for the crystal, with no scattering calculated and the anharmonicity guessed from Poisson's ratio. In our test on 51 measured crystals, with r²SCAN's elastic constants, Slack's was typically off by a factor of 2.6, either way. The ground state's own program gives the stresses. Our own scripts fit the elastic constants to them, and apply the published formulas."}, "values": {"longitudinal_sound_speed_of_a_polycrystal_in_km/s": null, "shear_sound_speed_of_a_polycrystal_in_km/s": null, "Debye_mean_of_the_sound_speeds_in_km/s": null, "highest_sound_speed_in_any_direction_in_km/s": null, "lowest_sound_speed_in_any_direction_in_km/s": null, "acoustic_impedance_of_a_polycrystal_in_MRayl": null, "Debye_temperature_from_the_elastic_constants_in_K": null, "least_lattice_thermal_conductivity_at_300_K_by_Cahill's_model_in_W/(m_K)": null, "lattice_thermal_conductivity_at_300_K_by_Slack's_formula_in_W/(m_K)": null}, "structure": {"cell": {"a": 3.784}, "sites": [["Mg", "1a", 0, 0, 0], ["Ni", "3c", 0, 0.5, 0.5], ["C", "1b", 0.5, 0.5, 0.5]], "relaxed_in": "r²SCAN", "starting_structure": "a calculated one from the Materials Project"}, "notes_on_the_results": {"notes": ["Sound, from the elastic constants by the DFT code's r²SCAN: not settled. A strained cell lies 0.9 meV per atom lower than it would if its stress were linear in the strain, so the stresses give no reliable elastic constants. That can happen where a strain lets an open shell's orbitals or spins settle into another state, or where the crystal is near an instability."]}, "run_times": {"this_calculation": ["r²SCAN relaxation in a fixed cell for the elastic constants, 3 runs (5 atoms, 18×18×18 k-mesh, spin-polarised, 1 step): 22 s to 2.0 min each on 16 vCPUs, summing to 3.4 min."]}}